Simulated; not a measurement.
{"formula": "Zn5Se4S", "space_group": "P3m1", "property": "electronic permittivity and Born charges", "method": {"name": "HSE06 perturbation theory, with the ions held, on the structure from r²SCAN", "program": "dft", "known_error": "In our tests of HSE06 on 19 crystals without moments, the electronic permittivity was typically 2% from the measured one, and at worst 35% too low."}, "notes": ["The indices and the reflectance, at normal incidence, hold well below the gap and above the vibrations, and the polarisability is by Clausius and Mossotti's relation. A single permittivity is a mean over directions, and the single index and the reflectance follow from the mean electronic permittivity. The principal indices are listed lowest first, and the birefringence is their spread.", "Tensors have x along a and y in the plane of a and b, and a Born tensor is that of the atom at its site's listed position, with a row for each direction of the field. An element's sites are numbered in the structure's order.", "The structure's stability wasn't tested in HSE06.", "The remaining notes are on the crystal's structure and ground state.", "The gap in r²SCAN is typically 20 to 30% too narrow, by our tests."], "caution": "Some of these results are doubtful; see the notes after them.", "values": {"electronic_permittivity": 5.79, "refractive_index": 2.41, "principal_refractive_indices": [2.399, 2.399, 2.42], "birefringence": 0.021, "reflectance_below_the_gap": 0.17, "electronic_polarisability_Å3_per_formula_unit": 32.5, "electronic_permittivity_tensor": [[5.75, 0, 0], [0, 5.75, 0], [0, 0, 5.86]], "born_charges_e": [{"site": "Zn1", "mean": 2.13, "tensor": [[2.04, 0, 0], [0, 2.04, 0], [0, 0, 2.3]]}, {"site": "Zn2", "mean": 2.14, "tensor": [[2.04, 0, 0], [0, 2.04, 0], [0, 0, 2.32]]}, {"site": "Zn3", "mean": 1.99, "tensor": [[1.97, 0, 0], [0, 1.97, 0], [0, 0, 2.04]]}, {"site": "Zn4", "mean": 1.98, "tensor": [[1.96, 0, 0], [0, 1.96, 0], [0, 0, 2.03]]}, {"site": "Zn5", "mean": 1.98, "tensor": [[1.96, 0, 0], [0, 1.96, 0], [0, 0, 2.03]]}, {"site": "Zn6", "mean": 2.03, "tensor": [[2.0, 0, 0], [0, 2.0, 0], [0, 0, 2.1]]}, {"site": "Zn7", "mean": 2.03, "tensor": [[2.0, 0, 0], [0, 2.0, 0], [0, 0, 2.09]]}, {"site": "Zn8", "mean": 1.98, "tensor": [[1.96, 0, 0], [0, 1.96, 0], [0, 0, 2.03]]}, {"site": "Zn9", "mean": 1.98, "tensor": [[1.96, 0, 0], [0, 1.96, 0], [0, 0, 2.03]]}, {"site": "Zn10", "mean": 1.99, "tensor": [[1.96, 0, 0], [0, 1.96, 0], [0, 0, 2.04]]}, {"site": "Se1", "mean": -1.98, "tensor": [[-1.94, 0, 0], [0, -1.94, 0], [0, 0, -2.08]]}, {"site": "Se2", "mean": -1.99, "tensor": [[-1.95, 0, 0], [0, -1.95, 0], [0, 0, -2.06]]}, {"site": "Se3", "mean": -1.98, "tensor": [[-1.96, 0, 0], [0, -1.96, 0], [0, 0, -2.03]]}, {"site": "Se4", "mean": -1.98, "tensor": [[-1.96, 0, 0], [0, -1.96, 0], [0, 0, -2.03]]}, {"site": "Se5", "mean": -1.98, "tensor": [[-1.95, 0, 0], [0, -1.95, 0], [0, 0, -2.05]]}, {"site": "Se6", "mean": -1.98, "tensor": [[-1.96, 0, 0], [0, -1.96, 0], [0, 0, -2.03]]}, {"site": "Se7", "mean": -1.98, "tensor": [[-1.96, 0, 0], [0, -1.96, 0], [0, 0, -2.03]]}, {"site": "Se8", "mean": -1.98, "tensor": [[-1.96, 0, 0], [0, -1.96, 0], [0, 0, -2.03]]}, {"site": "S1", "mean": -2.18, "tensor": [[-2.1, 0, 0], [0, -2.1, 0], [0, 0, -2.34]]}, {"site": "S2", "mean": -2.18, "tensor": [[-2.1, 0, 0], [0, -2.1, 0], [0, 0, -2.34]]}]}, "structure": {"cell": {"a": 3.962, "c": 32.532}, "sites": [["Zn", "1a", 0, 0, 0], ["Zn", "1a", 0, 0, 0.1954], ["Zn", "1a", 0, 0, 0.3905], ["Zn", "1a", 0, 0, 0.5936], ["Zn", "1a", 0, 0, 0.7967], ["Zn", "1b", "1/3", "2/3", 0.0934], ["Zn", "1b", "1/3", "2/3", 0.2888], ["Zn", "1b", "1/3", "2/3", 0.4921], ["Zn", "1b", "1/3", "2/3", 0.6952], ["Zn", "1b", "1/3", "2/3", 0.8982], ["Se", "1a", 0, 0, 0.1197], ["Se", "1a", 0, 0, 0.3151], ["Se", "1a", 0, 0, 0.5182], ["Se", "1a", 0, 0, 0.7213], ["Se", "1a", 0, 0, 0.9243], ["Se", "1b", "1/3", "2/3", 0.4166], ["Se", "1b", "1/3", "2/3", 0.6197], ["Se", "1b", "1/3", "2/3", 0.8228], ["S", "1b", "1/3", "2/3", 0.0215], ["S", "1b", "1/3", "2/3", 0.2169]], "relaxed_in": "r²SCAN", "starting_structure": "a calculated one from the Alexandria database"}, "ground_state": {"method": "r²SCAN", "program": "dft", "energy_above_hull_meV_per_atom": 12, "magnetic_order": "none"}, "notes_on_the_results": {"notes": ["Those differ slightly, which adds to the error of any difference between the runs, and can by itself fail a check.", "The field's k-mesh was a little too coarse. So HSE06's response is corrected by two thirds of the change that r²SCAN shows from that mesh to a converged one, since HSE06's electronic permittivity changed by about that share in our tests. Uncorrected, the mean electronic permittivity is 5.68."]}, "run_times": {"this_property": ["HSE06 single point (20 atoms, 25 k-points): 65 s on 16 vCPUs (Intel Xeon).", "HSE06 DFPT permittivity and Born charges with their ground state (20 atoms, 25 k-points): 13 min on 32 vCPUs (Intel Xeon).", "r²SCAN DFPT permittivity and Born charges with their ground state (20 atoms, 25 k-points): 2.8 min on 16 vCPUs (Intel Xeon).", "r²SCAN DFPT permittivity and Born charges with their ground state (20 atoms, 49 k-points, 162-point k-mesh for the density and further k-points of its own for the field's response): 55 s on 16 vCPUs (AMD EPYC).", "Together these used 8.2 vCPU-hours."]}}